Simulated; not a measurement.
{"formula": "HfTiAs2", "space_group": "P-6m2", "property": "electric field gradients and quadrupole couplings", "method": {"name": "r²SCAN", "program": "dft", "known_error": "In our tests on 74 crystals, 83 quadrupole couplings of various elements lay typically 10% from the measured ones, and within 25% four times in five, though small ones can be far off."}, "notes": ["The gradients are for atoms at rest. Vzz is the tensor's principal value of largest size. A coupling is the size of eQVzz/h, for the isotope's tabulated quadrupole moment Q (Stone, IAEA, INDC(NDS)-0833, 2021). A site's number counts its element's sites in the structure's order.", "Spin–orbit coupling is left out, which can move the gradients at and beside Hf. In our tests it moved some heavy elements' by next to nothing, and Bi's in Bi₂Se₃ by over half."], "caution": "Some of these results are doubtful; see the notes after them.", "structure": {"cell": {"a": 3.723, "c": 12.353}, "sites": [["Hf", "2g", 0, 0, 0.3621], ["Ti", "2h", "1/3", "2/3", 0.1278], ["As", "1a", 0, 0, 0], ["As", "1d", "1/3", "2/3", 0.5], ["As", "2i", "2/3", "1/3", 0.2374]], "relaxed_in": "r²SCAN", "starting_structure": "a calculated one from the Open Quantum Materials Database"}, "values": {"sites": {"Hf": {"Vzz_1e21_V_per_m2": -7.48, "asymmetry": 0.0, "isotope": "177Hf", "quadrupole_coupling_size_MHz": 610, "highest_NQR_line_MHz": 131}, "Ti": {"Vzz_1e21_V_per_m2": -1.95, "asymmetry": 0.0, "isotope": "49Ti", "quadrupole_coupling_size_MHz": 11.7, "highest_NQR_line_MHz": 2.5}, "As1": {"Vzz_1e21_V_per_m2": -1.36, "asymmetry": 0.0, "Vzz_axis": "along c", "isotope": "75As", "quadrupole_coupling_size_MHz": 10.2, "highest_NQR_line_MHz": 5.11}, "As2": {"Vzz_1e21_V_per_m2": 0.04, "asymmetry": 0.0, "Vzz_axis": "along c", "isotope": "75As", "quadrupole_coupling_size_MHz": 0.326, "highest_NQR_line_MHz": 0.163}, "As3": {"Vzz_1e21_V_per_m2": 2.94, "asymmetry": 0.0, "Vzz_axis": "along c", "isotope": "75As", "quadrupole_coupling_size_MHz": 22.1, "highest_NQR_line_MHz": 11.0}}}, "ground_state": {"method": "r²SCAN", "program": "dft", "energy_above_hull_meV_per_atom": 3, "magnetic_order": "none"}, "notes_on_the_results": {"notes": ["At As2, a coarser mesh of k-points changes the gradient by 47%.", "By Löwdin's projections, As1's p orbital along the axis of Vzz holds 1.33 electrons, and the two across it 1.30 each on average; As2's p orbital along the axis of Vzz holds 1.31 electrons, and the two across it 1.28 each on average; As3's p orbital along the axis of Vzz holds 1.29 electrons, and the two across it 1.31 each on average. These counts move charge from anions to cations, so they compare only between sites with like neighbours, and to about 0.03 electron. In our tests an imbalance of under 0.2 electron followed the gradient poorly.", "At Hf and Ti, a coarser mesh of k-points may change the gradient by up to a quarter, or by 0.04 × 10²¹ V/m² where it is small."]}, "run_times": {"this_property": ["r²SCAN single point with electric field gradients (8 atoms, 3,388 k-points): 26 s on 16 vCPUs (AMD EPYC).", "r²SCAN single point with electric field gradients (8 atoms, 1,734 k-points): 49 s on 4 vCPUs (AMD EPYC).", "r²SCAN single point (8 atoms, 676 k-points): 35 s on 4 vCPUs (AMD EPYC).", "Together these used 13 vCPU-minutes."]}}